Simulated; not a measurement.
{"formula": "CrC6O6", "space_group": "Pnma", "property": "relaxed structure and ground state", "method": {"name": "BEEF-vdW", "program": "VASP 6.6.1", "in_general": "The crystal is relaxed with density functional theory in VASP, a plane-wave PAW code, using BEEF-vdW, a nonlocal van der Waals functional that was trained on molecules, solids and surfaces, with spin. DFT starts from a learned potential's guess (PET-MAD or PET-OMat) where that lies near the starting structure, and from the starting structure too where the guess goes far. A few collinear magnetic orders are tried wherever a moment survives, and the relaxation keeps the starting symmetry unless such an order lowers it. All this is at 0 K, for perfectly ordered crystals, without zero-point energy, spin–orbit coupling or a Hubbard U. VASP gives the energies, forces and stresses, and our own optimiser moves the atoms and the cell, with the stress corrected for the finite cutoff."}, "values": {"volume_Å3_per_atom": 16.29, "density_g_per_cm3": 1.73, "formation_energy_eV_per_atom": -0.805, "band_gap_eV": 3.52, "least_direct_gap_eV": 3.52, "magnetic_order": "none"}, "structure": {"cell": {"a": 11.885, "b": 11.176, "c": 6.378}, "sites": [["Cr", "4c", 0.1265, 0.25, 0.0694], ["C", "4c", 0.0372, 0.25, 0.8193], ["C", "4c", 0.2167, 0.25, 0.3176], ["C", "8d", 0.0313, 0.1293, 0.1874], ["C", "8d", 0.2206, 0.1281, 0.9506], ["O", "4c", 0.2713, 0.25, 0.4671], ["O", "4c", 0.4842, 0.25, 0.8318], ["O", "8d", 0.0269, 0.557, 0.7431], ["O", "8d", 0.2237, 0.5546, 0.3789]], "relaxed_in": "BEEF-vdW", "starting_structure": "a calculated one from the Materials Project", "before_relaxation": {"space_group": "Pnma", "cell": {"a": 11.506, "b": 10.864, "c": 6.204}, "sites": [["Cr", "4c", 0.1278, 0.25, 0.0609], ["C", "4c", 0.0393, 0.25, 0.804], ["C", "4c", 0.2177, 0.25, 0.3158], ["C", "8d", 0.0295, 0.1273, 0.1773], ["C", "8d", 0.224, 0.1256, 0.9426], ["O", "4c", 0.2726, 0.25, 0.4712], ["O", "4c", 0.4864, 0.25, 0.8535], ["O", "8d", 0.0311, 0.5528, 0.7538], ["O", "8d", 0.2192, 0.5491, 0.3697]]}}, "notes_on_the_results": {"notes": ["Relaxed CrC₆O₆: space group Pnma, 52 atoms in the primitive cell, 16.29 Å³ per atom, 1.73 g/cm³", "Neighbours: Cr has 6 C (1 at 1.91 and 5 at 1.92 Å) [CrC₆ octahedron]. C1, C2, C3 and C4 have 1 O at 1.15 Å and 1 Cr at 1.91 to 1.92 Å (O–C–Cr 179 to 180°). O1, O2, O3 and O4 have 1 C at 1.15 Å.", "The strongest bonds, judged by their lengths, form separate CrC₆O₆ groups, and the shortest contact between those is O–O at 3.30 Å.", "DFT ends in this structure both from the starting structure and from a learned potential's guess.", "Formation energy: −0.805 eV per atom, from antiferromagnetic bcc Cr (space group Im-3m), graphite (space group P6_3/mmc) and O₂ molecules.", "Magnetism: no moments survive from a start with parallel spins.", "Band gap (BEEF-vdW): 3.52 eV, direct, at Γ. The valence bands are as high at the zone-boundary point k = (0, 0.5, 0), to within 0.01 eV. Here k is in the reciprocal axes of the conventional cell."]}, "run_times": {"this_calculation": ["The learned potential PET-OMat, first guess at the structure, which DFT may not use (52 atoms): 15 s on 4 vCPUs (AMD EPYC).", "VASP, BEEF-vdW single point, 2 runs (52 atoms, spin-polarised, light settings): 6.1 min (8 k-points) and 7.6 min (12 k-points) on 32 vCPUs (AMD EPYC).", "The learned potential PET-OMat, finite-difference Hessian to precondition DFT's relaxation, 4 runs (52 atoms): 12 to 18 s each on 4 vCPUs, summing to 57 s.", "VASP, BEEF-vdW relaxation, 4 runs (52 atoms): from 12 min (24 k-points, 3 steps) to 46 min (8 k-points, 10 steps) on 32 vCPUs, summing to 1.7 h.", "VASP, BEEF-vdW single point with band energies (52 atoms, 12 k-points, bands at 63 k-points): 38 min on 32 vCPUs (AMD EPYC).", "Together these used 81 vCPU-hours."]}}